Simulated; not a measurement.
{"formula": "ScHfFe4", "space_group": "F-43m", "property": "magnetocrystalline anisotropy and orbital moments", "method": {"name": "r²SCAN with spin–orbit coupling, by second variation with a local stand-in for r²SCAN's exchange–correlation kernel in the spins' response", "program": "dft", "known_error": "We haven't tested its orbital moments against measurements."}, "notes": ["Orbital moments are means over a site's atoms, within atomic spheres, in second variation, and positive where parallel to the atom's spin.", "The finest k-mesh has 432 points, with 59 empty bands and a smearing of 0.1 eV.", "The remaining notes are on the crystal's structure and ground state.", "r²SCAN can give a metal moments that are too large, or that the real one lacks, and can choose the wrong order."], "values": {"anisotropy_constant_MJ_per_m3": null, "spin_magnetisation_T": 0.94, "orbital_moments_μB": {"spins along a": {"Sc": -0.005, "Hf": -0.038, "Fe": 0.04}}}, "structure": {"cell": {"a": 7.032}, "sites": [["Sc", "4a", 0, 0, 0], ["Hf", "4c", 0.25, 0.25, 0.25], ["Fe", "16e", 0.6251, 0.6251, 0.6251]], "relaxed_in": "r²SCAN", "starting_structure": "a calculated one from the Alexandria database"}, "ground_state": {"method": "r²SCAN", "program": "dft", "energy_above_hull_meV_per_atom": 0, "magnetic_order": "ferrimagnetic"}, "notes_on_the_results": {"notes": ["Spin–orbit coupling is added to the collinear state by second variation. In r²SCAN the spin moments within atomic spheres are Sc −0.64, Hf −0.71, Fe 2.48 μB.", "The crystal and its order are cubic, so to second order in the coupling no direction is favoured. The fourth-order constant that is left isn't calculated. In a metal it is usually some hundredths of a MJ/m³, but can be much more where an atom has a large orbital moment."]}, "run_times": {"this_property": ["r²SCAN single point with force-theorem magnetic anisotropy (6 atoms, 432 k-points, spin-polarised): 35 s on 4 vCPUs (AMD EPYC)."]}}